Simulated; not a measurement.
{"material": "Au/W", "family": "boundaries between two metals", "design": {"metal": "Au", "partner": "W"}, "subject": "The boundary between the closest-packed planes of two metals", "method": "The DFT code: r²SCAN with PAW at 420 eV and Gaussian smearing of 0.2 eV, extrapolated to none, with Fe, Co and Ni ferromagnetic. A periodic stack has five closest-packed layers of each metal, in the smallest cell of any rotation that matches within 3%, or else 5%. The learned potential PET-OMat picks the best of 16 translations and sets the stack's period, and DFT then relaxes the atoms. Co is fcc. The clean faces are slabs of eight layers.", "check_against_measurements": {"summary": "Seven pairs were compared with values from hot multilayers and particles: Ag/Ni (0.76 J/m² for epitaxial layers, Josell 1993, or 0.44, Lewis 2000, while ours is turned by 30°), Ag/Co and Ag/Fe (An 2002 and 2003), Al/Pb (Shi 2002), Cu/Co (Watanabe 2008), Cu/Fe (0.52 to 3.3, Monzen 2002 and others) and Cu/Mo (only the geometric mean of an estimate of 0.5 to 2.0, Yeom 2024). The change between two pairs was 0.19 J/m² off, against 0.51 for predicting no change, but for the two pairs that were measured lowest, ours were 4.0 and 2.1 times the values for the same planes. No pair with Au or an hcp metal was checked, and nor was the work of separation.", "properties": {"energy of the boundary between the two metals": {"bar": "missed, with an error of 0.58 in the logarithm of the ratio between two pairs, against a bar of 0.45 and 1.07 for predicting no change, though it met an easier bar of 0.30 J/m² in their difference", "least_change_taken_as_resolved": "0.3 J/m²"}}}, "limits": "The boundary is abrupt, clean and at 0 K, and whether the two metals would mix or react there isn't tested. Its rotation is the one that gives a small cell, which needn't be the lowest in energy, and a real film may choose another. The result is the mean of the stack's two boundaries.", "values": [{"property": "energy of the boundary between the two metals", "value": 1.269, "unit": "J/m²"}, {"property": "work of separation", "value": 3.149, "unit": "J/m²"}], "report": "Au is fcc, with neighbours 2.916 Å apart in its (111) plane, whose clean face costs 0.87 J/m².\nW is bcc, with neighbours 2.744 Å apart in its (110) plane, whose clean face costs 3.55 J/m².\nThe joint's cell sets 14 Au against 15 W in each of five layers. To fit, their closest-packed rows are turned 0° apart, and they share a mismatch of 2.6%. The learned potential PET-OMat found and first relaxed its structure, and r²SCAN in the DFT code relaxed its atoms further if its forces asked for that. The stack's period is the potential's, and DFT's stress corrects the energy for it.\nAt 0 K the boundary costs 1.27 J/m² over the equally strained crystals. Parting it into the two unstrained, clean faces takes 3.15 J/m².", "cells": [{"cell": "periodic stack of the two metals", "k_mesh": [5, 3, 2], "energy_eV": -1701225.5716051846, "stress_GPa": [[-0.2981, 0.7596, -0.0881], [0.7596, -2.1671, -0.1583], [-0.0881, -0.1583, -0.3112]], "total_site_moment_bohr_magnetons": 0.0, "start_made_by": "relaxation in the learned potential PET-OMat", "start_angstrom": {"symbols": ["Au", "Au", "Au", "Au", "Au", "Au", "Au", "Au", "Au", "Au", "Au", "Au", "Au", "Au", "Au", "Au", "Au", "Au", "Au", "Au", "Au", "Au", "Au", "Au", "Au", "Au", "Au", "Au", "Au", "Au", "Au", "Au", "Au", "Au", "Au", "Au", "Au", "Au", "Au", "Au", "Au", "Au", "Au", "Au", "Au", "Au", "Au", "Au", "Au", "Au", "Au", "Au", "Au", "Au", "Au", "Au", "Au", "Au", "Au", "Au", "Au", "Au", "Au", "Au", "Au", "Au", "Au", "Au", "Au", "Au", "W", "W", "W", "W", "W", "W", "W", "W", "W", "W", "W", "W", "W", "W", "W", "W", "W", "W", "W", "W", "W", "W", "W", "W", "W", "W", "W", "W", "W", "W", "W", "W", "W", "W", "W", "W", "W", "W", "W", "W", "W", "W", "W", "W", "W", "W", "W", "W", "W", "W", "W", "W", "W", "W", "W", "W", "W", "W", "W", "W", "W", "W", "W", "W", "W", "W", "W", "W", "W", "W", "W", "W", "W", "W", "W"], "cell": [[7.738901, 0.0, 0.0], [0.0, 13.542783, 0.0], [0.680117, 1.830356, 23.125266]], "positions": [[7.394358, 10.546754, -0.111358], [6.329966, 9.094316, 2.222597], [5.146968, 7.759424, 4.685175], [7.242592, 10.258325, 6.943594], [5.934689, 8.959656, 9.464033], [7.114168, 7.536511, -0.091303], [5.884367, 6.214161, 2.396658], [4.673797, 4.900502, 4.877221], [6.66042, 7.406494, 7.135447], [5.491749, 6.038261, 9.573306], [6.535207, 4.653392, 0.054587], [5.26794, 3.357217, 2.517311], [4.121847, 1.986648, 4.82497], [6.263149, 4.502067, 7.245211], [5.222878, 3.035887, 9.557865], [5.628301, 1.834814, 0.080498], [4.54415, 0.44308, 2.381257], [3.444633, -0.95323, 4.645595], [5.816685, 1.559307, 7.154246], [4.789059, 0.140161, 9.454703], [5.004116, 12.521566, -0.067155], [3.994137, 11.053291, 2.232949], [2.885574, 9.672644, 4.583695], [5.11776, 12.189311, 6.970449], [3.931056, 10.858777, 9.333854], [4.729646, 9.54093, -0.121962], [3.625119, 8.12379, 2.253216], [2.410322, 6.811528, 4.767937], [4.457234, 9.304103, 6.981189], [3.15535, 8.017023, 9.513918], [4.403463, 6.55609, -0.058599], [3.109313, 5.268577, 2.471563], [1.92683, 3.933729, 4.890234], [3.929109, 6.44905, 7.203457], [2.817431, 5.036382, 9.584101], [3.649365, 3.709688, 0.121309], [2.454267, 2.386496, 2.497263], [1.320131, 1.007944, 4.767854], [3.559292, 3.521048, 7.234678], [2.544097, 2.050364, 9.534014], [2.779255, 0.885485, 0.014554], [1.747133, -0.527325, 2.317941], [0.661287, -1.928135, 4.598802], [3.024542, 0.589094, 7.091584], [1.949578, -0.809744, 9.390575], [2.321911, 11.538888, -0.090692], [1.287329, 10.072223, 2.219481], [0.145498, 8.712361, 4.621458], [2.302108, 11.217763, 6.946722], [1.040282, 9.916454, 9.395322], [2.056921, 8.53971, -0.113414], [0.897964, 7.165125, 2.317621], [-0.326151, 5.859643, 4.835727], [1.678864, 8.356526, 7.055726], [0.437941, 7.040807, 9.548714], [1.633371, 5.610846, -0.012698], [0.325701, 4.316025, 2.515288], [-0.835541, 2.960749, 4.869886], [1.221413, 5.478884, 7.238254], [0.150495, 4.030477, 9.576473], [0.776301, 2.775897, 0.133625], [-0.374571, 1.417631, 2.4451], [-1.490093, 0.026708, 4.703698], [0.835008, 2.536105, 7.20492], [-0.171708, 1.083413, 9.502165], [-0.009909, -0.056652, -0.034629], [-1.01611, -1.502604, 2.265442], [-2.103822, -2.901646, 4.574292], [0.207915, -0.384033, 7.026025], [-0.935253, -1.749229, 9.332946], [6.667387, 26.723357, 11.768889], [5.393548, 24.900142, 13.989786], [6.684073, 26.707249, 16.268432], [5.393354, 24.901572, 18.508251], [6.651795, 26.680074, 20.743868], [6.692982, 23.979867, 11.777157], [5.389178, 22.190707, 14.031502], [6.684958, 23.999781, 16.263185], [5.403322, 22.192565, 18.535477], [6.694549, 24.006759, 20.720347], [6.672503, 21.259854, 11.831519], [5.396996, 19.482586, 14.075577], [6.68703, 21.288487, 16.300114], [5.403771, 19.485901, 18.583768], [6.694666, 21.320807, 20.779401], [6.694927, 18.582683, 11.8698], [5.406505, 16.774784, 14.066304], [6.689374, 18.578333, 16.327582], [5.393997, 16.771344, 18.581865], [6.691056, 18.589825, 20.800357], [6.717446, 15.905138, 11.826771], [5.403588, 14.068364, 14.017746], [6.688504, 15.87115, 16.307664], [5.388286, 14.064958, 18.536462], [6.69036, 15.844356, 20.803934], [4.086025, 25.808143, 11.774591], [2.811563, 23.995409, 14.000403], [4.104581, 25.804702, 16.260799], [2.81805, 23.998608, 18.510638], [4.079289, 25.787741, 20.7274], [4.113663, 23.070082, 11.777778], [2.812016, 21.288617, 14.048831], [4.106762, 23.096419, 16.272732], [2.826161, 21.290045, 18.553196], [4.125119, 23.115133, 20.73563], [4.089557, 20.366394, 11.84948], [2.821515, 18.579643, 14.07832], [4.107891, 20.384618, 16.313275], [2.821382, 18.581126, 18.596013], [4.103657, 20.413089, 20.806203], [4.132422, 17.693489, 11.861648], [2.826746, 15.87319, 14.051644], [4.109798, 17.676059, 16.326423], [2.811315, 15.869767, 18.570049], [4.125241, 17.675556, 20.810253], [4.123807, 15.004914, 11.80876], [2.8212, 13.166958, 14.006013], [4.107169, 14.969039, 16.294021], [2.808557, 13.163338, 18.521117], [4.091821, 14.934706, 20.780261], [1.52003, 24.893468, 11.786808], [0.22967, 23.091942, 14.016457], [1.525176, 24.902396, 16.259281], [0.24155, 23.095683, 18.518936], [1.516435, 24.898378, 20.717574], [1.522769, 22.162086, 11.803642], [0.234851, 20.385258, 14.066067], [1.528033, 22.192562, 16.285762], [0.246947, 20.38862, 18.567967], [1.543884, 22.222151, 20.752772], [1.517909, 19.474283, 11.864902], [0.245425, 17.676621, 14.07545], [1.529598, 19.481138, 16.323123], [0.238859, 17.675533, 18.593413], [1.520423, 19.502991, 20.811024], [1.561604, 16.801535, 11.845235], [0.245842, 14.970745, 14.033334], [1.530235, 16.773731, 16.319374], [0.230155, 14.967718, 18.554855], [1.546285, 16.760562, 20.819729], [1.524825, 14.096025, 11.78612], [0.237325, 12.263027, 13.994504], [1.525804, 14.067017, 16.280327], [0.230658, 12.261765, 18.511548], [1.497723, 14.034036, 20.762124]]}, "relaxed_by_dft_angstrom": {"symbols": ["Au", "Au", "Au", "Au", "Au", "Au", "Au", "Au", "Au", "Au", "Au", "Au", "Au", "Au", "Au", "Au", "Au", "Au", "Au", "Au", "Au", "Au", "Au", "Au", "Au", "Au", "Au", "Au", "Au", "Au", "Au", "Au", "Au", "Au", "Au", "Au", "Au", "Au", "Au", "Au", "Au", "Au", "Au", "Au", "Au", "Au", "Au", "Au", "Au", "Au", "Au", "Au", "Au", "Au", "Au", "Au", "Au", "Au", "Au", "Au", "Au", "Au", "Au", "Au", "Au", "Au", "Au", "Au", "Au", "Au", "W", "W", "W", "W", "W", "W", "W", "W", "W", "W", "W", "W", "W", "W", "W", "W", "W", "W", "W", "W", "W", "W", "W", "W", "W", "W", "W", "W", "W", "W", "W", "W", "W", "W", "W", "W", "W", "W", "W", "W", "W", "W", "W", "W", "W", "W", "W", "W", "W", "W", "W", "W", "W", "W", "W", "W", "W", "W", "W", "W", "W", "W", "W", "W", "W", "W", "W", "W", "W", "W", "W", "W", "W", "W", "W"], "cell": [[7.738901, 0.0, 0.0], [0.0, 13.542783, 0.0], [0.680117, 1.830356, 23.125266]], "positions": [[7.374454, 10.523936, -0.09072], [6.32122, 9.103484, 2.244685], [5.151927, 7.760785, 4.693659], [7.268325, 10.258996, 6.965415], [5.972438, 8.987762, 9.452059], [7.06355, 7.507284, -0.067946], [5.844612, 6.217477, 2.394412], [4.655749, 4.899528, 4.849595], [6.697427, 7.400741, 7.123093], [5.537601, 6.072421, 9.548276], [6.513137, 4.638737, 0.056292], [5.246068, 3.350307, 2.500512], [4.103621, 1.987172, 4.807505], [6.258021, 4.495735, 7.222665], [5.230851, 3.053582, 9.537835], [5.643858, 1.823856, 0.081261], [4.563771, 0.441452, 2.391044], [3.461642, -0.954623, 4.661046], [5.786115, 1.562029, 7.13311], [4.767807, 0.150812, 9.443701], [5.016723, 12.510778, -0.047826], [4.01659, 11.060602, 2.255423], [2.90262, 9.673528, 4.608815], [5.127078, 12.193875, 6.983086], [3.932635, 10.872881, 9.343223], [4.692655, 9.516116, -0.095955], [3.599723, 8.133765, 2.275245], [2.407327, 6.810142, 4.759123], [4.488069, 9.302913, 6.998146], [3.203888, 8.041537, 9.496034], [4.353368, 6.53104, -0.038411], [3.074665, 5.268843, 2.456017], [1.903742, 3.933271, 4.858019], [3.956869, 6.440395, 7.180507], [2.855226, 5.063827, 9.558257], [3.645356, 3.69693, 0.11305], [2.442446, 2.3808, 2.482688], [1.31259, 1.007444, 4.759963], [3.539893, 3.516318, 7.209829], [2.53705, 2.064308, 9.513908], [2.80116, 0.877765, 0.025308], [1.777528, -0.529687, 2.336339], [0.681935, -1.930916, 4.623118], [3.003203, 0.589938, 7.079116], [1.931846, -0.796658, 9.389979], [2.318897, 11.524442, -0.072735], [1.296897, 10.080622, 2.23917], [0.157265, 8.714501, 4.640593], [2.320429, 11.223506, 6.962474], [1.06165, 9.93221, 9.396822], [2.011232, 8.506572, -0.088302], [0.861775, 7.172355, 2.329825], [-0.337054, 5.857877, 4.814346], [1.716723, 8.353897, 7.058159], [0.487508, 7.069706, 9.526503], [1.593267, 5.582527, 0.003461], [0.296052, 4.314264, 2.493067], [-0.858633, 2.963126, 4.842896], [1.233784, 5.471277, 7.213838], [0.173923, 4.055136, 9.554225], [0.773256, 2.760719, 0.124662], [-0.370004, 1.409692, 2.444661], [-1.48487, 0.024863, 4.708828], [0.805569, 2.538424, 7.179483], [-0.19075, 1.099452, 9.483804], [0.012683, -0.070422, -0.015988], [-0.984512, -1.505723, 2.288138], [-2.083267, -2.90363, 4.603419], [0.201144, -0.377127, 7.025456], [-0.935398, -1.734331, 9.340491], [6.667269, 26.722518, 11.786684], [5.39415, 24.901009, 14.013799], [6.684578, 26.707544, 16.278595], [5.393881, 24.900123, 18.518534], [6.661001, 26.687488, 20.75195], [6.691741, 23.98596, 11.79975], [5.391432, 22.190294, 14.036789], [6.68563, 23.997944, 16.275475], [5.399445, 22.193155, 18.538198], [6.693036, 24.006959, 20.740834], [6.674689, 21.264639, 11.821711], [5.398117, 19.483382, 14.06666], [6.686785, 21.289183, 16.297381], [5.40361, 19.485678, 18.565854], [6.690956, 21.312937, 20.777236], [6.692626, 18.57933, 11.852231], [5.402766, 16.775982, 14.062761], [6.688981, 18.579996, 16.314481], [5.393666, 16.770804, 18.564575], [6.693135, 18.584802, 20.777656], [6.710414, 15.897262, 11.824802], [5.402103, 14.069469, 14.030042], [6.688613, 15.871079, 16.302624], [5.392136, 14.063914, 18.536843], [6.695403, 15.848709, 20.792308], [4.086528, 25.810572, 11.797309], [2.81133, 23.995778, 14.020338], [4.104949, 25.804484, 16.273689], [2.816327, 23.997584, 18.520323], [4.087048, 25.793921, 20.740243], [4.11341, 23.077104, 11.795218], [2.81475, 21.28807, 14.047619], [4.107048, 23.094788, 16.281151], [2.822662, 21.29074, 18.549436], [4.121106, 23.112686, 20.751976], [4.092973, 20.367162, 11.834084], [2.820525, 18.580935, 14.069089], [4.107387, 20.386428, 16.30525], [2.820981, 18.580461, 18.573247], [4.101875, 20.404727, 20.79102], [4.126325, 17.685923, 11.848545], [2.822748, 15.874275, 14.052448], [4.109685, 17.676715, 16.314176], [2.812687, 15.868581, 18.558446], [4.127073, 17.671816, 20.78701], [4.118993, 14.997176, 11.812171], [2.821393, 13.167562, 14.023794], [4.107459, 14.969082, 16.294347], [2.812013, 13.162105, 18.526068], [4.098349, 14.941257, 20.777244], [1.519274, 24.897454, 11.810146], [0.23024, 23.091798, 14.029238], [1.525577, 24.90126, 16.272759], [0.238312, 23.095714, 18.527073], [1.520179, 24.900403, 20.735189], [1.525011, 22.168493, 11.80787], [0.237167, 20.385384, 14.059117], [1.527713, 22.192024, 16.288789], [0.245251, 20.389297, 18.557198], [1.54036, 22.215844, 20.763953], [1.519965, 19.472961, 11.845622], [0.242882, 17.67802, 14.067973], [1.528808, 19.483331, 16.311269], [0.23781, 17.67534, 18.571461], [1.521711, 19.496081, 20.7894], [1.553641, 16.792516, 11.837129], [0.24272, 14.971673, 14.039915], [1.530148, 16.773547, 16.309803], [0.233174, 14.966584, 18.549336], [1.548794, 16.759641, 20.800266], [1.522028, 14.090704, 11.797218], [0.238503, 12.263314, 14.016874], [1.526273, 14.067122, 16.286034], [0.23278, 12.260195, 18.520119], [1.505624, 14.040271, 20.764478]]}}], "run_times": ["r²SCAN equation of state in the DFT code, 2 runs (1 atoms): 12 to 14 s each on 16 vCPUs (Intel Xeon).", "search for the joint's structure with the learned potential PET-OMat (145 atoms): 81 s on 16 vCPUs (AMD EPYC).", "r²SCAN relaxation (145 atoms): 923 s on 60 vCPUs (Intel Xeon).", "r²SCAN energy of the strained crystal, 4 runs (1 atoms): 11 to 73 s each on 16 vCPUs (Intel Xeon).", "r²SCAN relaxation, 2 runs (8 atoms): 24 to 47 s each on 16 vCPUs (Intel Xeon)."]}